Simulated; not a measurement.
{"material": "amorphous SiO₂/largely crystalline HfO₂ with an oxide layer of 75% Nb and 25% Ac", "family": "dipole layers between amorphous silica and largely crystalline hafnia", "design": {"dopant": "Ac", "codopant": "Nb", "share": 75}, "added_cations_1e14_per_cm2": {"Ac": 1.81, "Nb": 5.44}, "method": "Learned potentials made this structure. NEP89 quenched the two films, and PET-MAD relaxed them, and then, with every mass set to 25 u, melted the middle of the stack at 5000 K, held it at 3200 K for 4.5 ps, cooled it to 1400 K in 9 ps and then to 100 K, and relaxed it. r²SCAN at 500 eV (PAW, Γ point, dipole correction) then relaxed it for up to 12 steps, towards 0.12 eV/Å. Atoms tagged 0 stayed where the potentials put them, and those tagged 2 moved as one body. The undoped stacks' and crystalline oxides' values were calculated beforehand in the DFT code, with the same PAW files. A threshold shift is the vacuum step of a blank, which is the same stack with a layer of HfO₂, less this stack's.", "check_against_measurements": "This method missed its check: for six elements, differences between mean shifts were 0.32 V off, where 0.25 was allowed and predicting no change gives 0.44. That supports a large change's direction, and not its size. The other quantities are unchecked. No measured shift was compared for Ac. No measured shift was compared for Nb.", "limits": "There is no silicon channel, gate metal or fixed charge, and the layer was put at the interface by hand. The potentials have no explicit long-range electrostatics. PET-MAD's energies favour large dipoles more than r²SCAN's do, so it probably exaggerates differences between layers. The slab's free faces can set its gap. The melt's height is fixed by an assumed volume for each oxide, which the added thickness mostly repeats.", "note": "This is one small glass. Its step scatters from glass to glass by 0.6 to 1.2 V, depending on the layer, so only the mean of many is a prediction. A state's shares are as the DFT code divides it among the atoms, and another division would give other shares.", "zero_of_the_shifts": "The blank only adds HfO₂ to HfO₂, which should shift nothing, yet its vacuum step lies 0.26 ± 0.05 V from that of the stack with no layer, for an unknown cause. So the zero of these shifts is unsure by about that much, and those from the blank were mostly more negative than the measured ones. This layer's mean shift is negative from the blank and positive from the stack with no layer, so the calculation doesn't show which way it moves a threshold.", "threshold_shift_of_all_cells_V": {"mean": -0.181, "standard_error": 0.074, "cells": 128, "mean_from_the_stack_with_no_layer": 0.084}, "r2SCAN": {"vacuum_step_hafnia_less_silica_eV": -1.045, "slab_gap_eV": 3.089, "highest_filled_state_shares": {"Si": 0.0, "O": 0.95, "Hf": 0.05, "Nb": 0.0, "Ac": 0.0}, "lowest_empty_state_shares": {"Si": 0.0, "O": 0.31, "Hf": 0.04, "Nb": 0.65, "Ac": 0.0}, "threshold_shift_V": -0.571, "largest_force_left_eV_per_angstrom": 0.467, "dopants": {"Ac": {"effective_coordination_number": 6.89, "oxygen_bond_angstrom": 2.623, "share_of_its_oxygens_on_Si": 0.29, "share_of_its_oxygens_on_Hf": 0.43}, "Nb": {"effective_coordination_number": 4.47, "oxygen_bond_angstrom": 1.904, "share_of_its_oxygens_on_Si": 0.17, "share_of_its_oxygens_on_Hf": 0.5}}, "Si_O_Si_bridges": 44, "oxygens_on_one_Si": 8, "O_O_bonds": 0}, "structure_from_the_learned_potentials": {"cell_angstrom": [10.5, 10.5, 30.0], "elements": "Si O Si O O O O O O Si O O O O Si Si O Si O Si O O O O Si O Si Si O O Si O O Si Si Si O O O Si O Si O O O Si Si Si Si O O O O O O O O O O O Si Si O O Si O O Si O O O O Hf O O O O O O O O O O O Hf Hf Hf O Hf O O O O O Hf Hf O O Hf O Hf O O O Hf O O O O Hf Hf O O Hf O O O O Hf Hf O O Hf Hf O O Hf O O Hf O O O Hf Hf O O O Hf O Hf O Hf O O O O O O Nb O O O Ac Nb Nb O O O O Ac O O O O O Nb O Nb Nb", "tags": "11101010110010101110000110000110000010011010110111100110111000100001110011112122211211121222111221212222121122212221211121121112211112211221222211111111111111111111111111", "positions_angstrom": [[6.473, 9.834, 13.954], [1.013, 1.44, 12.718], [1.935, 8.596, 11.673], [9.895, 1.526, 6.297], [6.321, 1.686, 11.806], [2.95, 8.216, 5.574], [6.32, 3.508, 15.674], [3.954, 6.67, 8.999], [0.124, 0.848, 10.262], [10.478, 0.549, 11.831], [7.539, 0.433, 5.528], [5.524, 9.154, 5.499], [1.287, 7.105, 11.793], [8.316, 4.594, 7.94], [6.776, 8.955, 10.928], [4.426, 3.384, 8.822], [0.565, 4.934, 17.179], [7.277, 4.186, 9.138], [1.905, 2.664, 10.627], [0.412, 2.685, 6.84], [1.203, 8.597, 7.486], [1.874, 0.763, 8.464], [1.94, 2.366, 6.423], [7.178, 5.412, 10.197], [8.057, 6.137, 11.305], [10.326, 4.081, 6.275], [7.068, 9.426, 5.97], [8.041, 10.284, 8.569], [0.317, 2.795, 8.468], [5.444, 8.492, 10.156], [2.112, 2.568, 12.267], [9.375, 7.399, 7.52], [2.1, 6.208, 7.069], [9.219, 7.242, 5.902], [4.06, 9.236, 6.229], [2.875, 1.327, 7.274], [8.881, 0.84, 11.976], [3.12, 4.274, 8.494], [8.546, 5.795, 5.577], [7.876, 2.13, 11.514], [6.423, 9.542, 12.367], [1.636, 7.568, 6.296], [7.863, 7.765, 11.14], [5.764, 4.244, 8.469], [7.784, 2.881, 10.028], [5.093, 2.775, 11.959], [8.265, 1.59, 6.405], [4.105, 8.27, 9.288], [0.425, 6.603, 10.508], [4.641, 3.149, 10.426], [7.526, 10.105, 10.063], [0.289, 7.352, 5.37], [3.415, 0.221, 6.23], [9.636, 5.819, 11.017], [2.837, 8.769, 10.296], [9.588, 9.929, 8.234], [7.767, 5.869, 12.85], [3.67, 2.159, 12.552], [4.922, 10.174, 14.344], [7.849, 1.303, 7.984], [10.303, 8.498, 8.283], [2.657, 5.803, 8.543], [1.397, 5.789, 9.551], [7.112, 9.356, 7.602], [8.732, 4.411, 6.396], [4.313, 8.902, 7.78], [8.168, 8.371, 5.368], [1.106, 1.817, 9.47], [0.589, 9.523, 12.017], [10.488, 7.992, 9.79], [4.19, 2.051, 7.92], [7.878, 3.098, 5.904], [4.255, 9.963, 19.295], [2.738, 0.983, 18.774], [0.773, 5.921, 20.904], [1.683, 2.739, 15.903], [0.712, 4.272, 24.631], [4.15, 5.995, 21.011], [4.213, 4.273, 24.631], [0.713, 9.522, 24.631], [9.465, 1.863, 22.622], [4.183, 0.663, 20.949], [7.902, 0.613, 17.254], [7.713, 9.521, 24.631], [7.523, 10.06, 19.09], [3.99, 4.777, 19.34], [5.93, 7.326, 20.441], [4.214, 9.521, 24.631], [2.475, 7.44, 20.522], [5.964, 9.839, 22.811], [5.962, 1.866, 22.622], [9.464, 9.838, 22.811], [7.75, 6.063, 20.849], [5.545, 6.056, 18.889], [7.499, 4.077, 14.007], [2.463, 8.371, 24.202], [4.21, 7.081, 24.569], [4.4, 3.929, 17.548], [9.464, 3.122, 24.204], [7.514, 3.421, 21.1], [4.214, 5.706, 23.101], [7.716, 4.272, 24.632], [7.716, 7.08, 24.572], [4.215, 1.832, 24.578], [9.41, 7.603, 20.513], [2.463, 4.59, 22.813], [2.488, 8.943, 18.938], [0.733, 8.504, 20.729], [9.464, 4.586, 22.809], [5.964, 3.121, 24.205], [9.464, 8.37, 24.202], [7.508, 0.605, 20.772], [0.714, 7.08, 24.575], [4.215, 0.459, 23.106], [2.458, 7.117, 22.618], [4.076, 7.846, 15.731], [0.714, 1.831, 24.577], [0.545, 0.633, 17.538], [5.643, 2.411, 17.18], [0.806, 10.078, 19.281], [2.465, 1.869, 22.623], [0.123, 5.777, 14.845], [8.035, 4.501, 19.57], [2.464, 3.123, 24.206], [9.88, 3.735, 19.47], [0.966, 0.804, 20.828], [2.62, 2.013, 20.567], [5.965, 4.589, 22.813], [5.964, 7.114, 22.619], [6.175, 2.139, 20.548], [5.89, 8.812, 18.777], [4.105, 1.212, 16.618], [6.679, 3.202, 18.754], [7.715, 0.456, 23.104], [0.713, 5.708, 23.102], [9.752, 10.192, 14.799], [2.132, 10.192, 15.557], [7.714, 1.83, 24.573], [0.715, 0.458, 23.105], [7.608, 8.5, 20.557], [7.716, 5.705, 23.102], [9.467, 7.114, 22.62], [5.964, 8.371, 24.201], [2.465, 9.842, 22.814], [7.1, 8.563, 14.687], [9.464, 7.671, 16.441], [2.486, 6.128, 18.941], [9.749, 6.387, 18.889], [3.043, 5.313, 15.348], [9.362, 5.912, 16.694], [2.087, 3.65, 19.497], [4.253, 8.506, 20.726], [9.446, 9.324, 19.11], [9.242, 7.837, 14.029], [2.191, 1.192, 16.755], [0.71, 4.982, 19.156], [7.804, 5.378, 17.674], [2.886, 8.672, 12.982], [8.96, 2.749, 15.166], [7.186, 0.725, 14.405], [5.623, 5.878, 16.411], [5.726, 0.886, 18.804], [4.366, 3.201, 20.536], [8.445, 3.247, 12.507], [5.72, 3.887, 12.955], [8.044, 5.68, 15.253], [8.69, 0.961, 15.552], [1.757, 3.86, 13.201], [3.45, 9.157, 14.72], [1.528, 4.516, 15.021]]}, "structure_after_r2SCAN": {"cell_angstrom": [10.5, 10.5, 30.0], "elements": "Si O Si O O O O O O Si O O O O Si Si O Si O Si O O O O Si O Si Si O O Si O O Si Si Si O O O Si O Si O O O Si Si Si Si O O O O O O O O O O O Si Si O O Si O O Si O O O O Hf O O O O O O O O O O O Hf Hf Hf O Hf O O O O O Hf Hf O O Hf O Hf O O O Hf O O O O Hf Hf O O Hf O O O O Hf Hf O O Hf Hf O O Hf O O Hf O O O Hf Hf O O O Hf O Hf O Hf O O O O O O Nb O O O Ac Nb Nb O O O O Ac O O O O O Nb O Nb Nb", "tags": "11101010110010101110000110000110000010011010110111100110111000100001110011112122211211121222111221212222121122212221211121121112211112211221222211111111111111111111111111", "positions_angstrom": [[6.283, 10.052, 13.983], [0.935, 1.53, 12.694], [1.87, 8.671, 11.697], [9.895, 1.526, 6.297], [6.229, 1.734, 11.847], [2.95, 8.216, 5.574], [5.91, 3.732, 15.459], [3.954, 6.67, 8.999], [0.093, 0.867, 10.252], [10.405, 0.614, 11.827], [7.539, 0.433, 5.528], [5.524, 9.154, 5.499], [1.271, 7.158, 11.815], [8.316, 4.594, 7.94], [6.776, 9.018, 10.93], [4.426, 3.384, 8.822], [0.064, 5.076, 16.89], [7.265, 4.194, 9.119], [1.861, 2.705, 10.591], [0.412, 2.685, 6.84], [1.203, 8.597, 7.486], [1.874, 0.763, 8.464], [1.94, 2.366, 6.423], [7.157, 5.464, 10.102], [8.046, 6.184, 11.189], [10.326, 4.081, 6.275], [7.068, 9.426, 5.97], [8.041, 10.284, 8.569], [0.317, 2.795, 8.468], [5.378, 8.588, 10.243], [1.987, 2.698, 12.23], [9.375, 7.399, 7.52], [2.1, 6.208, 7.069], [9.219, 7.242, 5.902], [4.06, 9.236, 6.229], [2.875, 1.327, 7.274], [8.816, 0.941, 11.937], [3.12, 4.274, 8.494], [8.546, 5.795, 5.577], [7.783, 2.195, 11.53], [6.75, 9.553, 12.454], [1.636, 7.568, 6.296], [7.865, 7.808, 10.983], [5.764, 4.244, 8.469], [7.714, 2.899, 10.026], [4.985, 2.825, 11.944], [8.265, 1.59, 6.405], [4.078, 8.285, 9.31], [0.441, 6.631, 10.522], [4.579, 3.102, 10.396], [7.477, 10.175, 10.046], [0.289, 7.352, 5.37], [3.415, 0.221, 6.23], [9.627, 5.841, 10.963], [2.79, 8.774, 10.299], [9.588, 9.929, 8.234], [7.659, 5.958, 12.707], [3.539, 2.326, 12.582], [4.723, 10.5, 13.859], [7.849, 1.303, 7.984], [10.303, 8.498, 8.283], [2.657, 5.803, 8.543], [1.416, 5.812, 9.57], [7.112, 9.356, 7.602], [8.732, 4.411, 6.396], [4.313, 8.902, 7.78], [8.168, 8.371, 5.368], [1.091, 1.813, 9.465], [0.488, 9.577, 11.995], [10.495, 8.008, 9.787], [4.19, 2.051, 7.92], [7.878, 3.098, 5.904], [3.663, 10.066, 18.891], [2.12, 1.118, 18.384], [0.22, 6.047, 20.589], [1.324, 3.012, 15.65], [0.111, 4.424, 24.271], [3.559, 6.12, 20.652], [3.612, 4.425, 24.271], [0.112, 9.674, 24.272], [8.864, 2.015, 22.262], [3.574, 0.77, 20.564], [7.532, 0.812, 17.194], [7.112, 9.672, 24.271], [6.924, 10.188, 18.8], [3.407, 4.89, 18.966], [5.34, 7.45, 20.083], [3.614, 9.673, 24.271], [1.879, 7.58, 20.162], [5.363, 9.99, 22.452], [5.361, 2.017, 22.262], [8.864, 9.99, 22.451], [7.169, 6.204, 20.482], [4.943, 6.167, 18.535], [7.291, 4.216, 13.932], [1.862, 8.523, 23.842], [3.609, 7.233, 24.209], [3.799, 3.944, 17.206], [8.863, 3.273, 23.844], [6.882, 3.58, 20.768], [3.613, 5.858, 22.741], [7.115, 4.424, 24.272], [7.115, 7.232, 24.212], [3.614, 1.983, 24.218], [8.812, 7.761, 20.18], [1.862, 4.742, 22.453], [1.866, 9.088, 18.566], [0.147, 8.662, 20.37], [8.864, 4.737, 22.449], [5.363, 3.273, 23.845], [8.864, 8.522, 23.843], [6.906, 0.755, 20.457], [0.113, 7.231, 24.216], [3.614, 0.611, 22.746], [1.857, 7.269, 22.258], [3.743, 8.48, 15.781], [0.114, 1.982, 24.217], [-0.13, 0.88, 17.096], [5.111, 2.554, 16.801], [0.187, 10.215, 18.894], [1.864, 2.021, 22.263], [-0.333, 5.948, 14.564], [7.458, 4.609, 19.227], [1.863, 3.275, 23.846], [9.302, 3.864, 19.149], [0.379, 0.924, 20.44], [2.044, 2.127, 20.218], [5.364, 4.741, 22.453], [5.364, 7.266, 22.26], [5.578, 2.284, 20.185], [5.317, 8.917, 18.45], [3.59, 1.085, 16.18], [6.134, 3.312, 18.379], [7.114, 0.608, 22.744], [0.112, 5.86, 22.742], [9.395, 10.414, 14.609], [1.534, 10.484, 15.197], [7.113, 1.982, 24.214], [0.114, 0.61, 22.745], [7.009, 8.641, 20.271], [7.115, 5.857, 22.742], [8.866, 7.266, 22.26], [5.363, 8.523, 23.842], [1.864, 9.994, 22.454], [6.624, 8.73, 14.831], [9.139, 7.866, 16.253], [1.908, 6.254, 18.603], [9.268, 6.548, 18.585], [2.581, 5.726, 15.154], [8.9, 6.13, 16.485], [1.511, 3.755, 19.16], [3.65, 8.637, 20.341], [8.848, 9.436, 18.791], [8.81, 8.078, 13.834], [1.65, 1.396, 16.431], [0.158, 5.1, 18.857], [7.272, 5.677, 17.452], [2.766, 8.895, 13.018], [8.639, 2.99, 15.211], [6.959, 0.91, 14.57], [5.192, 6.238, 16.087], [5.132, 1.008, 18.438], [3.777, 3.325, 20.176], [8.318, 3.337, 12.503], [5.588, 4.041, 12.8], [7.58, 5.947, 15.075], [8.59, 1.175, 15.653], [1.533, 4.043, 13.035], [3.223, 9.738, 14.67], [1.135, 4.809, 14.79]]}, "run_times": ["melt and quench of 2 cells with the learned potential PET-MAD, 64 runs (170 atoms): 3,037 to 6,193 s each on 4 vCPUs (AMD EPYC, Intel Xeon).", "r²SCAN relaxation, 128 runs (170 atoms): 350 to 2,711 s each on 16 vCPUs (AMD EPYC, Intel Xeon).", "HSE06 single point, 4 runs (170 atoms): 1,071 to 3,193 s each on 16 vCPUs (AMD EPYC, Intel Xeon)."]}